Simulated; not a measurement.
{"formula": "InGaBi", "space_group": "P2_1/m", "property": "electric field gradients and quadrupole couplings", "method": {"name": "r²SCAN+rVV10", "program": "dft", "known_error": "In our tests on 74 crystals, 83 quadrupole couplings of various elements lay typically 10% from the measured ones, and within 25% four times in five, though small ones can be far off."}, "notes": ["The gradients are for atoms at rest. Vzz is the tensor's principal value of largest size. A coupling is the size of eQVzz/h, for the isotope's tabulated quadrupole moment Q (Stone, IAEA, INDC(NDS)-0833, 2021, and for Bi arXiv:2503.19488). The gradients are calculated with harder PAW data than usual, which can change the gradients at elements other than Bi by about a tenth.", "Spin–orbit coupling is left out, which can move the gradients at and beside In and Bi. In our tests it moved some heavy elements' by next to nothing, and Bi's in Bi₂Se₃ by over half."], "caution": "Some of these results are doubtful; see the notes after them.", "values": {"sites": {"In": {"Vzz_1e21_V_per_m2": -5.03, "asymmetry": 0.91, "isotope": "115In", "quadrupole_coupling_size_MHz": 93.9, "highest_NQR_line_MHz": 14.5}, "Ga": {"Vzz_1e21_V_per_m2": -4.69, "asymmetry": 0.62, "isotope": "69Ga", "quadrupole_coupling_size_MHz": 19.4, "highest_NQR_line_MHz": 10.3}, "Bi": {"Vzz_1e21_V_per_m2": -23.5, "asymmetry": 0.18, "Vzz_axis": "along its bonds to Ga and In", "isotope": "209Bi", "quadrupole_coupling_size_MHz": 239, "highest_NQR_line_MHz": 39.8}}}, "structure": {"cell": {"a": 4.311, "b": 5.485, "c": 6.782, "beta": 104.28}, "sites": [["In", "2e", 0.1497, 0.25, 0.1104], ["Ga", "2e", 0.8281, 0.25, 0.4273], ["Bi", "2e", 0.4573, 0.25, 0.7288]], "relaxed_in": "r²SCAN+rVV10", "starting_structure": "a calculated one from the Alexandria database"}, "ground_state": {"method": "r²SCAN+rVV10", "program": "dft", "energy_above_hull_meV_per_atom": 83, "magnetic_order": "none"}, "notes_on_the_results": {"notes": ["By Löwdin's projections, Bi's p orbital along the axis of Vzz holds 1.07 electrons, and the two across it 0.98 each on average. These counts move charge from anions to cations, so they compare only between sites with like neighbours, and to about 0.03 electron. In our tests an imbalance of under 0.2 electron followed the gradient poorly.", "At In and Ga, a coarser mesh of k-points may change the gradient by up to a quarter, or by 0.04 × 10²¹ V/m² where it is small.", "Where the asymmetry is near 1, Vzz's sign and axis say little.", "The remaining notes are on the crystal's structure and ground state.", "The crystal's relaxation moved far from the starting structure."]}, "run_times": {"this_property": ["r²SCAN+rVV10 single point with electric field gradients, 2 runs (6 atoms, 800 eV cutoff): 33 s (1,200 k-points) and 84 s (2,520 k-points) on 16 vCPUs (AMD EPYC).", "r²SCAN+rVV10 single point (6 atoms, 588 k-points): 12 s on 16 vCPUs (AMD EPYC).", "Together these used 34 vCPU-minutes."]}}